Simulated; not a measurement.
{"formula": "Ag2GaCrF8", "space_group": "Cmmm", "property": "Bader charges", "method": {"name": "r²SCAN+U (U = 1 eV on Cr), with Bader's analysis of the density", "program": "our DFT code", "known_error": "In our tests on over 100 crystals, our DFT code's and VASP's mean charges of an element differed by 0.01 e in the median, and by about 0.3 e at most, in perchlorates, where our DFT code's match a calculation with all the electrons."}, "notes": ["A Bader charge is not an oxidation state: in a salt it's usually smaller, and in an alloy it also counts how the atoms share the space.", "Our own script averages the atoms' charges, and gives any maximum of the density on a bond between two like atoms of a non-metal or metalloid to those atoms.", "The remaining notes are on the crystal's structure and ground state.", "In our tests on five chlorides and bromides, the gap in r²SCAN with a U was up to 1.5 eV too narrow. We have tested no fluoride, whose gap may be several eV too narrow.", "r²SCAN+U can choose the wrong magnetic order, or give one to a crystal that really has none."], "caution": "The crystal's structure or ground state is in some doubt; see the notes after the results.", "structure": {"cell": {"a": 7.411, "b": 7.565, "c": 6.04}, "sites": [["Ag", "4k", 0, 0, 0.2482], ["Ga", "2b", 0.5, 0, 0], ["Cr", "2c", 0.5, 0, 0.5], ["F", "4g", 0.2543, 0, 0], ["F", "4h", 0.247, 0, 0.5], ["F", "8n", 0, 0.3353, 0.2504]], "relaxed_in": "r²SCAN+U (U = 1 eV on Cr)", "starting_structure": "a calculated one from the Alexandria database"}, "values": {"mean_charges_e": {"Ag": 0.83, "Ga": 2.19, "Cr": 2.05, "F": -0.74}, "mean_basin_volumes_Å3": {"Ag": 18.9, "Ga": 6.8, "Cr": 7.8, "F": 14.6}}, "ground_state": {"method": "r²SCAN+U", "program": "our DFT code", "energy_above_hull_meV_per_atom": 64, "magnetic_order": "ferromagnetic", "kind_of_order_is_decided_in_this_method": false}, "notes_on_the_results": {"notes": ["The remaining notes are on the crystal's structure and ground state.", "The magnetic order is undecided, since the lowest states are too close to rank with confidence.", "The gap depends on the order: in r²SCAN+U and on the same k-points, another state, with opposed spins and no net moment, has a gap that is 0.11 eV wider."]}, "run_times": {"this_property": ["Our DFT code, r²SCAN+U single point with Bader charges (12 atoms, 256 k-points, spin-polarised): 19 s on 16 vCPUs (AMD EPYC)."]}}